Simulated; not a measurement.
{"material": "amorphous SiO₂/largely crystalline HfO₂ with an oxide layer of 50% Ga and 50% Li", "family": "dipole layers between amorphous silica and largely crystalline hafnia", "design": {"dopant": "Li", "codopant": "Ga", "share": 50}, "added_cations_1e14_per_cm2": {"Ga": 3.63, "Li": 3.63}, "method": "Learned potentials made this structure. NEP89 quenched the two films, and PET-MAD relaxed them, and then, with every mass set to 25 u, melted the middle of the stack at 5000 K, held it at 3200 K for 4.5 ps, cooled it to 1400 K in 9 ps and then to 100 K, and relaxed it. r²SCAN at 500 eV (PAW, Γ point, dipole correction) then relaxed it for up to 12 steps, towards 0.12 eV/Å. Atoms tagged 0 stayed where the potentials put them, and those tagged 2 moved as one body. The undoped stacks' and crystalline oxides' values were calculated beforehand in the DFT code, with the same PAW files. A threshold shift is the vacuum step of a blank, which is the same stack with a layer of HfO₂, less this stack's.", "check_against_measurements": "This method missed its check: for six elements, differences between mean shifts were 0.32 V off, where 0.25 was allowed and predicting no change gives 0.44. That supports a large change's direction, and not its size. The other quantities are unchecked. No measured shift was compared for Ga. No measured shift was compared for Li.", "limits": "There is no silicon channel, gate metal or fixed charge, and the layer was put at the interface by hand. The potentials have no explicit long-range electrostatics. PET-MAD's energies favour large dipoles more than r²SCAN's do, so it probably exaggerates differences between layers. The slab's free faces can set its gap. The melt's height is fixed by an assumed volume for each oxide, which the added thickness mostly repeats.", "note": "This is one small glass. Its step scatters from glass to glass by 0.6 to 1.2 V, depending on the layer, so only the mean of many is a prediction. A state's shares are as the DFT code divides it among the atoms, and another division would give other shares.", "zero_of_the_shifts": "The blank only adds HfO₂ to HfO₂, which should shift nothing, yet its vacuum step lies 0.26 ± 0.05 V from that of the stack with no layer, for an unknown cause. So the zero of these shifts is unsure by about that much, and those from the blank were mostly more negative than the measured ones.", "threshold_shift_of_all_cells_V": {"mean": -0.603, "standard_error": 0.082, "cells": 127, "mean_from_the_stack_with_no_layer": -0.336}, "r2SCAN": {"vacuum_step_hafnia_less_silica_eV": 0.035, "slab_gap_eV": 3.652, "highest_filled_state_shares": {"O": 0.94, "Si": 0.0, "Hf": 0.05, "Li": 0.0, "Ga": 0.0}, "lowest_empty_state_shares": {"O": 0.66, "Si": 0.29, "Hf": 0.01, "Li": 0.02, "Ga": 0.02}, "threshold_shift_V": -1.826, "largest_force_left_eV_per_angstrom": 0.451, "dopants": {"Ga": {"effective_coordination_number": 4.6, "oxygen_bond_angstrom": 1.899, "share_of_its_oxygens_on_Si": 0.42, "share_of_its_oxygens_on_Hf": 0.68}, "Li": {"effective_coordination_number": 3.29, "oxygen_bond_angstrom": 2.027, "share_of_its_oxygens_on_Si": 0.77, "share_of_its_oxygens_on_Hf": 0.62}}, "Si_O_Si_bridges": 40, "oxygens_on_one_Si": 16, "O_O_bonds": 0}, "structure_from_the_learned_potentials": {"cell_angstrom": [10.5, 10.5, 28.0], "elements": "O O Si O Si O Si O O O O Si O Si O O Si O O O O O O Si O O O O Si O O O Si Si Si O O Si O O Si O Si O O Si Si O O Si O Si Si O Si Si O O O O O O O O O O O Si O O Si Si Hf O O Hf O Hf Hf O O O O O O Hf O Hf O O O O O Hf Hf O Hf Hf O O Hf Hf O O Hf Hf Hf O O Hf O Hf O O O O O O Hf Hf O O O Hf O Hf O O O O O O O O O O O O Hf O O O Hf Hf O O O Li Li O O O O Ga Ga Ga Ga O Li Li", "tags": "1110001100010010101011111100111101111010010011000101000010111001101101012222221122122222112122221221112112112121112222121212112111211111211211211111111111111111", "positions_angstrom": [[7.712, 2.715, 10.382], [3.268, 5.469, 9.993], [9.609, 6.7, 10.07], [10.055, 2.446, 9.047], [4.059, 4.326, 6.097], [10.076, 6.903, 7.888], [3.076, 6.036, 11.492], [6.694, 0.445, 11.321], [9.13, 8.247, 6.01], [6.52, 6.773, 7.851], [8.006, 0.011, 5.942], [5.485, 9.898, 11.012], [5.602, 4.932, 6.031], [1.937, 6.441, 5.789], [0.658, 7.366, 9.838], [5.473, 0.71, 6.679], [6.576, 6.109, 14.56], [7.048, 4.171, 8.083], [5.132, 9.403, 12.472], [9.766, 10.467, 7.795], [9.006, 0.417, 10.265], [5.906, 8.502, 10.179], [4.353, 0.288, 10.185], [4.018, 1.639, 9.338], [5.428, 2.407, 9.064], [6.548, 5.943, 12.9], [3.003, 5.303, 5.251], [2.064, 6.485, 7.414], [8.732, 7.955, 15.376], [6.216, 3.415, 13.256], [1.235, 4.302, 8.942], [4.118, 5.114, 12.46], [3.913, 1.186, 6.523], [5.7, 4.631, 12.299], [6.561, 3.476, 9.506], [3.242, 1.973, 14.288], [1.64, 5.886, 12.23], [9.46, 9.825, 6.305], [5.998, 4.505, 10.68], [7.665, 1.368, 8.136], [1.809, 9.397, 6.046], [8.202, 7.516, 9.672], [6.841, 5.403, 7.028], [6.835, 9.361, 8.055], [9.848, 7.381, 14.337], [10.459, 3.805, 9.787], [6.793, 7.977, 8.91], [0.389, 10.054, 5.521], [3.007, 0.001, 5.814], [2.83, 0.386, 14.468], [3.948, 2.685, 5.804], [2.837, 4.258, 9.043], [1.074, 7.456, 8.249], [0.328, 6.162, 5.484], [9.141, 1.09, 8.811], [9.542, 6.713, 6.362], [8.656, 9.531, 15.655], [3.537, 4.511, 7.577], [1.426, 0.336, 15.344], [4.131, 10.345, 15.33], [9.465, 5.091, 9.72], [3.166, 1.264, 7.969], [1.465, 8.93, 7.609], [0.201, 3.395, 11.359], [3.401, 7.581, 11.337], [2.218, 7.992, 5.284], [8.845, 1.714, 12.504], [8.008, 1.319, 11.177], [8.254, 5.712, 6.248], [3.132, 2.876, 9.902], [6.946, 0.243, 7.185], [10.029, 2.834, 12.735], [9.734, 9.017, 22.312], [2.73, 2.52, 20.743], [7.979, 4.924, 22.739], [7.982, 1.11, 21.224], [9.728, 2.522, 20.74], [4.481, 1.11, 21.227], [4.693, 5.4, 17.444], [2.989, 1.594, 17.071], [2.73, 7.768, 20.727], [0.982, 10.162, 22.744], [4.456, 6.856, 19.002], [7.985, 10.166, 22.745], [9.732, 5.24, 20.924], [6.232, 9.019, 22.316], [6.23, 10.495, 20.934], [0.983, 6.356, 21.207], [1.0, 3.892, 19.151], [7.824, 1.613, 18.876], [4.478, 10.165, 22.749], [3.028, 6.758, 16.839], [9.737, 7.768, 20.724], [2.732, 3.773, 22.325], [6.231, 3.776, 22.32], [7.979, 2.48, 22.696], [2.558, 2.85, 18.687], [9.73, 3.774, 22.322], [9.733, 10.494, 20.928], [8.192, 9.182, 18.499], [1.89, 3.013, 15.348], [9.955, 2.753, 18.508], [4.483, 2.478, 22.7], [0.923, 6.705, 19.106], [6.46, 8.069, 18.626], [0.982, 1.109, 21.222], [7.8, 0.399, 17.02], [7.996, 6.576, 19.091], [0.982, 7.72, 22.682], [9.702, 7.77, 18.589], [0.982, 4.918, 22.74], [10.439, 5.86, 13.25], [9.748, 0.851, 17.34], [3.345, 4.256, 16.198], [6.232, 5.241, 20.919], [7.984, 7.726, 22.678], [6.227, 2.521, 20.74], [2.733, 5.238, 20.926], [2.533, 7.799, 18.522], [7.982, 6.359, 21.205], [9.205, 4.144, 13.341], [4.483, 4.922, 22.741], [5.931, 1.517, 16.907], [2.731, 9.017, 22.315], [1.148, 1.246, 19.152], [1.256, 0.285, 17.354], [0.977, 2.475, 22.697], [6.317, 6.729, 17.18], [5.902, 9.546, 17.397], [4.506, 1.308, 19.131], [6.234, 7.771, 20.726], [9.004, 7.058, 16.742], [9.023, 4.218, 17.752], [0.856, 2.679, 16.959], [3.057, 9.626, 17.957], [6.373, 4.258, 17.528], [4.485, 7.725, 22.678], [3.425, 7.728, 14.238], [6.012, 2.612, 18.626], [2.732, 10.493, 20.931], [4.258, 3.976, 18.809], [1.307, 4.968, 14.652], [4.482, 6.357, 21.205], [3.038, 6.0, 14.987], [8.073, 1.828, 15.358], [7.614, 5.048, 15.248], [2.487, 10.188, 13.064], [7.536, 7.274, 11.821], [4.951, 8.688, 15.275], [0.697, 8.873, 17.826], [9.435, 6.708, 11.695], [5.106, 5.791, 15.151], [7.221, 7.588, 14.742], [3.451, 8.724, 12.721], [7.842, 5.475, 17.29], [7.713, 3.332, 14.46], [4.42, 0.289, 17.294], [0.49, 2.362, 13.895], [5.043, 1.729, 15.026], [9.891, 0.874, 14.972]]}, "structure_after_r2SCAN": {"cell_angstrom": [10.5, 10.5, 28.0], "elements": "O O Si O Si O Si O O O O Si O Si O O Si O O O O O O Si O O O O Si O O O Si Si Si O O Si O O Si O Si O O Si Si O O Si O Si Si O Si Si O O O O O O O O O O O Si O O Si Si Hf O O Hf O Hf Hf O O O O O O Hf O Hf O O O O O Hf Hf O Hf Hf O O Hf Hf O O Hf Hf Hf O O Hf O Hf O O O O O O Hf Hf O O O Hf O Hf O O O O O O O O O O O O Hf O O O Hf Hf O O O Li Li O O O O Ga Ga Ga Ga O Li Li", "tags": "1110001100010010101011111100111101111010010011000101000010111001101101012222221122122222112122221221112112112121112222121212112111211111211211211111111111111111", "positions_angstrom": [[7.612, 2.739, 10.397], [3.195, 5.588, 9.898], [9.594, 6.734, 10.024], [10.055, 2.446, 9.047], [4.059, 4.326, 6.097], [10.076, 6.903, 7.888], [2.917, 6.268, 11.344], [6.703, 0.424, 11.439], [9.13, 8.247, 6.01], [6.52, 6.773, 7.851], [8.006, 0.011, 5.942], [5.473, 9.923, 11.032], [5.602, 4.932, 6.031], [1.937, 6.441, 5.789], [0.637, 7.41, 9.815], [5.473, 0.71, 6.679], [6.485, 6.644, 14.303], [7.048, 4.171, 8.083], [4.93, 9.399, 12.432], [9.766, 10.467, 7.795], [8.956, 0.46, 10.279], [5.95, 8.532, 10.214], [4.388, 0.338, 10.174], [3.996, 1.688, 9.339], [5.39, 2.462, 9.032], [6.477, 6.294, 12.666], [3.003, 5.303, 5.251], [2.064, 6.485, 7.414], [8.69, 8.465, 15.118], [6.052, 3.808, 13.254], [1.205, 4.317, 8.874], [4.036, 5.478, 12.323], [3.913, 1.186, 6.523], [5.596, 4.958, 12.19], [6.504, 3.534, 9.508], [3.211, 2.412, 14.007], [1.472, 5.986, 12.016], [9.46, 9.825, 6.305], [5.928, 4.63, 10.6], [7.665, 1.368, 8.136], [1.809, 9.397, 6.046], [8.22, 7.569, 9.586], [6.841, 5.403, 7.028], [6.835, 9.361, 8.055], [9.81, 7.827, 14.119], [10.436, 3.841, 9.746], [6.793, 7.977, 8.91], [0.389, 10.054, 5.521], [3.007, 0.001, 5.814], [2.829, 0.818, 14.178], [3.948, 2.685, 5.804], [2.804, 4.308, 9.029], [1.074, 7.456, 8.249], [0.328, 6.162, 5.484], [9.141, 1.09, 8.811], [9.542, 6.713, 6.362], [8.592, 10.039, 15.404], [3.537, 4.511, 7.577], [1.472, 0.703, 15.106], [4.146, 10.754, 15.002], [9.437, 5.127, 9.679], [3.166, 1.264, 7.969], [1.465, 8.93, 7.609], [0.176, 3.467, 11.304], [3.134, 7.833, 11.064], [2.218, 7.992, 5.284], [8.83, 1.879, 12.489], [7.978, 1.372, 11.212], [8.254, 5.712, 6.248], [3.11, 2.931, 9.891], [6.946, 0.243, 7.185], [9.951, 3.076, 12.696], [9.646, 9.603, 22.083], [2.643, 3.106, 20.514], [7.892, 5.51, 22.51], [7.895, 1.695, 20.995], [9.641, 3.108, 20.511], [4.394, 1.695, 20.998], [4.632, 5.971, 17.258], [2.962, 2.126, 16.771], [2.643, 8.353, 20.498], [0.894, 10.747, 22.515], [4.401, 7.455, 18.778], [7.898, 10.752, 22.516], [9.645, 5.826, 20.695], [6.145, 9.604, 22.087], [6.143, 11.08, 20.706], [0.896, 6.941, 20.978], [0.933, 4.418, 18.914], [7.732, 2.166, 18.633], [4.391, 10.751, 22.52], [2.91, 7.238, 16.698], [9.65, 8.354, 20.495], [2.645, 4.359, 22.096], [6.144, 4.362, 22.091], [7.892, 3.066, 22.467], [2.501, 3.363, 18.463], [9.643, 4.36, 22.093], [9.646, 11.08, 20.699], [8.141, 9.724, 18.288], [1.94, 3.445, 15.178], [9.9, 3.294, 18.269], [4.396, 3.064, 22.471], [0.845, 7.271, 18.887], [6.386, 8.623, 18.403], [0.895, 1.694, 20.993], [7.723, 0.929, 16.843], [7.93, 7.12, 18.856], [0.894, 8.305, 22.454], [9.638, 8.331, 18.36], [0.895, 5.504, 22.511], [10.387, 6.17, 13.216], [9.699, 1.362, 17.09], [3.439, 4.738, 15.916], [6.144, 5.827, 20.69], [7.897, 8.311, 22.449], [6.14, 3.106, 20.511], [2.646, 5.824, 20.697], [2.454, 8.376, 18.318], [7.895, 6.944, 20.976], [9.12, 4.432, 13.204], [4.396, 5.508, 22.512], [5.826, 2.09, 16.646], [2.644, 9.602, 22.086], [1.094, 1.768, 18.918], [1.208, 0.807, 17.108], [0.89, 3.061, 22.468], [6.258, 7.286, 16.95], [5.89, 10.168, 17.259], [4.376, 1.911, 18.901], [6.146, 8.357, 20.497], [8.925, 7.596, 16.506], [8.973, 4.737, 17.448], [0.851, 3.169, 16.767], [3.016, 10.178, 17.704], [6.307, 4.819, 17.338], [4.398, 8.31, 22.449], [2.641, 8.101, 13.857], [5.903, 3.154, 18.387], [2.644, 11.078, 20.702], [4.173, 4.557, 18.586], [1.229, 5.375, 14.582], [4.395, 6.943, 20.976], [2.896, 6.515, 14.872], [8.01, 2.311, 15.207], [7.481, 5.579, 15.037], [2.511, 10.716, 12.709], [7.594, 7.546, 11.692], [5.249, 9.392, 14.259], [0.643, 9.412, 17.602], [9.352, 6.846, 11.617], [4.973, 6.606, 14.836], [7.207, 8.101, 14.385], [3.065, 9.053, 12.392], [7.774, 6.028, 17.122], [7.631, 3.829, 14.373], [4.369, 0.791, 16.939], [0.425, 2.732, 13.879], [5.005, 2.476, 14.73], [9.764, 1.269, 14.872]]}, "run_times": ["melt and quench of 2 cells with the learned potential PET-MAD, 64 runs (160 atoms): 3,092 to 6,317 s each on 4 vCPUs (AMD EPYC, Intel Xeon).", "r²SCAN relaxation, 128 runs (160 atoms): 94 to 675 s each on 16 vCPUs (AMD EPYC, Intel Xeon).", "HSE06 single point, 4 runs (160 atoms): 408 to 799 s each on 16 vCPUs (AMD EPYC, Intel Xeon)."]}